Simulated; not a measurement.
{"formula": "ErPt2Si2", "space_group": "P4/nmm", "property": "phonon spectrum", "method": {"name": "harmonic phonons by finite displacements in r²SCAN", "program": "Our DFT code for the forces and phonopy 4.13 for the interpolation, with our own scripts for the force constants and sums", "known_error": "In our tests on crystals that r²SCAN makes metals without moments, the entropy at 298 K was typically 2% from the measured one and at worst 13% too low (13 crystals), the highest optical frequency at Γ, without any longitudinal shift, typically 4% and at worst 14% (14), and the zone's boundary wasn't tested."}, "notes": ["The force constants are from frozen waves at 7 distinct wavevectors, on a superlattice that is at least 11 Å across.", "The electrons are smeared by 0.15 eV, which weakens any anomaly that comes from the Fermi surface.", "The sums over the modes are given whether or not the crystal survives to each temperature, and leave out anharmonicity, thermal expansion and the electrons' part.", "The sums also lack the part of the 4f electrons that are held in the core.", "The k-points can move a metal's low modes far: in our tests a denser mesh raised one by half in one metal, and made a large imaginary one real in another.", "An instability that the Fermi surface causes between the calculated wavevectors could be missed, as could a weak one to a uniform strain.", "The Debye temperature is that of a Debye spectrum with the same mean frequency, and can lie far from the usual one, which rests on the sound waves.", "The dispersion's lines are in the reciprocal axes of the conventional cell, and run from Γ up to the wave that doubles the primitive cell. A point with * is interpolated, which is least sure for the lowest branches, and can make a real mode imaginary.", "Our tests of these vibrations against measurement had no crystal with a partly filled 4f shell in the core.", "The values leave out spin–orbit coupling.", "The remaining notes are on the crystal's structure and ground state.", "Er is calculated as trivalent, with its 4f electrons held in the core, so their moment and levels are left out. Its PAW file is pslibrary's, regenerated with an added f projector that was set by agreement with VASP.", "The ground state's values with spin–orbit coupling are our DFT code's without it, plus the changes that VASP finds in r²SCAN, since our DFT code can't add it with our PAW files that hold 4f electrons in the core."], "values": {"has_imaginary_modes": false, "highest_frequency_cm-1": 410, "optical_frequencies_at_gamma_cm-1": [63, 65, 65, 77, 77, 85, 85, 90, 101, 101, 101, 104, 104, 122, 145, 283, 283, 291, 300, 300, 317, 317, 335, 355, 355, 396, 407], "frequencies_at_zone_boundary_cm-1": {"Z": [38, 38, 38, 38, 62, 66, 76, 84, 84, 89, 92, 92, 98, 98, 105, 105, 110, 152, 285, 285, 289, 299, 299, 317, 317, 336, 354, 354, 392, 410], "R": [60, 60, 62, 62, 76, 76, 82, 82, 90, 90, 94, 94, 95, 95, 114, 114, 145, 145, 289, 289, 289, 289, 317, 317, 331, 331, 357, 357, 395, 395], "X": [60, 60, 67, 67, 76, 76, 79, 79, 85, 85, 93, 93, 98, 98, 111, 111, 146, 146, 289, 289, 291, 291, 316, 316, 331, 331, 358, 358, 394, 394], "M": [68, 68, 69, 69, 79, 79, 88, 88, 90, 90, 100, 100, 104, 104, 146, 146, 150, 150, 288, 288, 291, 291, 300, 300, 327, 327, 363, 363, 385, 385], "A": [73, 73, 75, 75, 79, 79, 81, 81, 87, 87, 96, 96, 98, 98, 147, 147, 151, 151, 289, 289, 290, 290, 300, 300, 326, 326, 364, 364, 386, 386]}, "dispersion_cm-1": {"(ζ, 0, 0)": {"ζ = 0": [0, 0, 0, 63, 65, 65, 77, 77, 85, 85, 90, 101, 101, 101, 105, 105, 122, 145, 283, 283, 291, 300, 300, 317, 317, 335, 355, 355, 396, 407], "ζ = 1/4*": [37, 45, 64, 67, 67, 73, 80, 85, 88, 91, 94, 95, 98, 98, 100, 113, 125, 146, 283, 285, 295, 297, 301, 321, 330, 337, 346, 358, 393, 403], "ζ = 1/2": [60, 60, 67, 67, 76, 76, 79, 79, 85, 85, 93, 93, 98, 98, 111, 111, 146, 146, 289, 289, 291, 291, 316, 316, 331, 331, 358, 358, 394, 394]}, "(ζ, ζ, 0)": {"ζ = 0": [0, 0, 0, 63, 65, 65, 77, 77, 85, 85, 90, 101, 101, 101, 105, 105, 122, 145, 283, 283, 291, 300, 300, 317, 317, 335, 355, 355, 396, 407], "ζ = 1/4*": [52, 54, 58, 61, 76, 81, 85, 87, 89, 90, 97, 99, 100, 104, 116, 119, 135, 147, 284, 287, 293, 293, 304, 320, 329, 333, 352, 360, 389, 399], "ζ = 1/2": [68, 68, 69, 69, 79, 79, 88, 88, 90, 90, 100, 100, 104, 104, 146, 146, 150, 150, 288, 288, 291, 291, 300, 300, 327, 327, 363, 363, 385, 385]}, "(0, 0, ζ)": {"ζ = 0": [0, 0, 0, 63, 65, 65, 77, 77, 85, 85, 90, 101, 101, 101, 105, 105, 122, 145, 283, 283, 291, 300, 300, 317, 317, 335, 355, 355, 396, 407], "ζ = 1/4*": [19, 19, 36, 55, 55, 65, 82, 82, 84, 88, 88, 100, 100, 102, 105, 105, 112, 149, 284, 284, 290, 300, 300, 317, 317, 336, 354, 354, 394, 409], "ζ = 1/2": [38, 38, 38, 38, 62, 66, 76, 84, 84, 89, 92, 92, 98, 98, 105, 105, 110, 152, 285, 285, 289, 299, 299, 317, 317, 336, 354, 354, 392, 410]}}, "density_of_states": {"bin_width_cm-1": 25, "percent_of_modes": [0, 3, 13, 27, 9, 7, 0, 0, 0, 0, 0, 14, 7, 7, 6, 5, 1]}, "mean_frequency_cm-1": 186, "mean_frequency_by_element_cm-1": {"Er": 90, "Pt": 106, "Si": 314}, "debye_temperature_of_the_mean_frequency_K": 357, "widest_gap_cm-1": 130, "branch_groups": [{"branches": 18, "range_cm-1": [0, 153], "kinetic_energy_percent": {"Pt": 63, "Er": 33}}, {"branches": 10, "range_cm-1": [283, 364], "kinetic_energy_percent": {"Si": 94}}, {"branches": 2, "range_cm-1": [385, 410], "kinetic_energy_percent": {"Si": 96}}], "zero_point_energy_meV_per_atom": 34.6, "vibrational_free_energy_meV_per_atom": {"50 K": 34, "100 K": 29, "200 K": 8, "298 K": -23, "600 K": -159, "1000 K": -400}, "vibrational_entropy_J_per_K_mol_atoms": {"50 K": 5.0, "100 K": 13.3, "200 K": 25.8, "298 K": 34.6, "600 K": 51.2, "1000 K": 63.7}, "isochoric_heat_capacity_J_per_K_mol_atoms": {"50 K": 8.9, "100 K": 15.0, "200 K": 20.8, "298 K": 22.8, "600 K": 24.4, "1000 K": 24.7}, "isochoric_specific_heat_at_298_K_J_per_g_K": 0.186, "mean_on_site_force_constant_N_per_m": {"Er": 85, "Pt": 174, "Si": 171}, "rms_displacement_along_one_axis_at_298_K_Å": {"Er": 0.081, "Pt": 0.079, "Si": 0.079}, "rms_displacement_along_one_axis_at_0_K_Å": {"Er": 0.034, "Pt": 0.032, "Si": 0.047}, "rms_displacement_by_axis_at_298_K_Å": {"Er": {"c": 0.086, "perpendicular to c": 0.079}, "Pt": {"c": 0.082, "perpendicular to c": 0.078}, "Si": {"c": 0.076, "perpendicular to c": 0.08}}}, "structure": {"origin_choice": 2, "cell": {"a": 4.136, "c": 9.886}, "sites": [["Er", "2c", 0.25, 0.25, 0.2516], ["Pt", "2a", 0.75, 0.25, 0], ["Pt", "2c", 0.25, 0.25, 0.6258], ["Si", "2b", 0.75, 0.25, 0.5], ["Si", "2c", 0.25, 0.25, 0.865]], "relaxed_in": "r²SCAN", "starting_structure": "a calculated one from the Materials Project"}, "ground_state": {"method": "r²SCAN", "program": "our DFT code", "energy_above_hull_meV_per_atom": 0, "magnetic_order_without_4f_moments": "none"}, "notes_on_the_results": {"notes": ["The zone's boundary is listed only where a wave doubles the cell. The softest mode there has 76% of its kinetic energy on Pt and 16% on Er, and moves the atoms mostly perpendicular to c. Pt moves furthest."]}, "run_times": {"this_property": ["Our DFT code, r²SCAN single point (10 atoms, 576 k-points): 39 s on 4 vCPUs (Intel Xeon).", "Our DFT code, r²SCAN single point, 40 runs: from 30 s (10 atoms, 576 k-points) to 7.3 min (40 atoms, 144 k-points) on 16 vCPUs, summing to 83 min.", "phonopy, phonon spectrum and thermal properties from given force constants (10 atoms): 1 s on 4 vCPUs (Intel Xeon).", "phonopy, phonon density of states from given force constants (10 atoms): 1 s on 4 vCPUs (Intel Xeon).", "phonopy, phonon dispersion from given force constants (10 atoms): 1 s on 4 vCPUs (Intel Xeon).", "Together these used 22 vCPU-hours."]}}